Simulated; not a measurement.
{"formula": "BaHf2O5", "space_group": "C2/m", "property": "electronic permittivity and Born charges", "method": {"name": "HSE06 perturbation theory, with the ions held, on the structure from r²SCAN", "program": "dft", "known_error": "In our tests of HSE06 on 19 crystals without moments, the electronic permittivity was typically 2% from the measured one, and at worst 35% too low."}, "notes": ["The indices and the reflectance, at normal incidence, hold well below the gap and above the vibrations, and the polarisability is by Clausius and Mossotti's relation. A single permittivity is a mean over directions, and the single index and the reflectance follow from the mean electronic permittivity. The principal indices are listed lowest first, and the birefringence is their spread.", "Tensors have x along a and y in the plane of a and b, and a Born tensor is that of the atom at its site's listed position, with a row for each direction of the field. An element's sites are numbered in the structure's order.", "The structure's stability wasn't tested in HSE06.", "The values leave out spin–orbit coupling.", "The remaining notes are on the crystal's structure and ground state.", "The gap in r²SCAN is typically 20 to 30% too narrow, by our tests."], "structure": {"cell": {"a": 18.239, "b": 4.098, "c": 9.808, "beta": 102.3}, "sites": [["Ba", "2a", 0, 0, 0], ["Ba", "4i", 0.1484, 0, 0.4995], ["Hf", "4i", 0.2919, 0, 0.1292], ["Hf", "4i", 0.3421, 0, 0.8177], ["Hf", "4i", 0.462, 0, 0.2918], ["O", "2d", 0, 0.5, 0.5], ["O", "4i", 0.0379, 0, 0.7226], ["O", "4i", 0.1765, 0, 0.1612], ["O", "4i", 0.2371, 0, 0.8993], ["O", "4i", 0.297, 0, 0.6213], ["O", "4i", 0.3501, 0, 0.3193], ["O", "4i", 0.3872, 0, 0.0605], ["O", "4i", 0.4489, 0, 0.8077]], "relaxed_in": "r²SCAN", "starting_structure": "a guess, made by putting other elements into another crystal's structure, and relaxing or resizing it with learned potentials"}, "values": {"electronic_permittivity": 3.74, "refractive_index": 1.93, "principal_refractive_indices": [1.924, 1.936, 1.944], "birefringence": 0.02, "reflectance_below_the_gap": 0.101, "electronic_polarisability_Å3_per_formula_unit": 13.6, "electronic_permittivity_tensor": [[3.71, 0, -0.02], [0, 3.78, 0], [-0.02, 0, 3.74]], "born_charges_e": [{"site": "Ba1", "mean": 2.81, "tensor": [[2.74, 0, 0], [0, 2.78, 0], [-0.15, 0, 2.92]]}, {"site": "Ba2", "mean": 2.79, "tensor": [[2.64, 0, -0.24], [0, 2.86, 0], [-0.24, 0, 2.88]]}, {"site": "Hf1", "mean": 4.69, "tensor": [[5.09, 0, 0.4], [0, 4.52, 0], [0.07, 0, 4.45]]}, {"site": "Hf2", "mean": 4.79, "tensor": [[4.63, 0, -0.08], [0, 4.83, 0], [0, 0, 4.91]]}, {"site": "Hf3", "mean": 5.33, "tensor": [[4.85, 0, -0.17], [0, 6.15, 0], [0.2, 0, 5.0]]}, {"site": "O1", "mean": -2.57, "tensor": [[-1.44, 0, -0.47], [0, -1.46, 0], [-0.47, 0, -4.81]]}, {"site": "O2", "mean": -2.75, "tensor": [[-1.63, 0, 0.13], [0, -4.95, 0], [0.07, 0, -1.67]]}, {"site": "O3", "mean": -2.56, "tensor": [[-2.42, 0, 0.24], [0, -3.91, 0], [0.31, 0, -1.35]]}, {"site": "O4", "mean": -2.52, "tensor": [[-2.04, 0, 0.02], [0, -3.47, 0], [0.08, 0, -2.04]]}, {"site": "O5", "mean": -2.39, "tensor": [[-1.86, 0, -0.27], [0, -1.88, 0], [-0.24, 0, -3.43]]}, {"site": "O6", "mean": -2.45, "tensor": [[-2.66, 0, -0.46], [0, -1.69, 0], [-0.54, 0, -2.99]]}, {"site": "O7", "mean": -2.5, "tensor": [[-3.01, 0, 0.1], [0, -1.44, 0], [0.09, 0, -3.04]]}, {"site": "O8", "mean": -2.57, "tensor": [[-4.23, 0, 0.58], [0, -1.69, 0], [0.52, 0, -1.77]]}]}, "ground_state": {"method": "r²SCAN", "program": "dft", "energy_above_hull_meV_per_atom": 93, "magnetic_order": "none"}, "run_times": {"this_property": ["HSE06 single point (24 atoms, 10 k-points): 21 s on 16 vCPUs (AMD EPYC).", "HSE06 DFPT permittivity and Born charges with their ground state (24 atoms, 10 k-points): 9.2 min on 16 vCPUs (AMD EPYC).", "Together these used 2.6 vCPU-hours."]}}